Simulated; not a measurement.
{"formula": "Ti2CO", "space_group": "I4_1/amd", "property": "plasma frequency and Fermi velocity", "method": {"name": "r²SCAN", "program": "The DFT code and BoltzTraP2 26.3.1", "known_error": "In our tests on 28 metals, its plasma frequencies missed the measured ones by 13% in the median and were mostly too high, most of all in the magnets Fe and FeSn, at 1.7 and 2.6 times the measured."}, "notes": ["BoltzTraP2 interpolated the bands from 288 irreducible k-points. The sums over the Fermi surface are at 300 K, without spin–orbit coupling. The plasma frequency is Drude's, unscreened. All electrons are taken to have one mean free path λ, which isn't calculated. Correlations that make electrons heavier are left out."], "caution": "The crystal's structure or ground state is in some doubt; see the notes after the results.", "values": {"plasma_frequency_eV": 5.74, "rms_fermi_velocity_1e5_m_per_s": 5.8, "resistivity_times_mean_free_path_1e-16_ohm_m2": 8.9, "lowest_plasma_frequency_eV": 2.68, "highest_plasma_frequency_eV": 6.77, "resistivity_times_mean_free_path_along_best_axis_1e-16_ohm_m2": 6.44, "resistivity_times_mean_free_path_along_worst_axis_1e-16_ohm_m2": 37.9}, "structure": {"origin_choice": 2, "cell": {"a": 4.274, "c": 8.729}, "sites": [["Ti", "8e", 0, 0.25, 0.1105], ["C", "4a", 0, 0.75, 0.125], ["O", "4b", 0, 0.25, 0.375]], "relaxed_in": "r²SCAN", "starting_structure": "a calculated one from the Alexandria database"}, "ground_state": {"method": "r²SCAN", "program": "dft", "energy_above_hull_meV_per_atom": 25, "magnetic_order": "none"}, "notes_on_the_results": {"notes": ["The plasma frequency is 6.77 eV in the ab plane and 2.68 along c, with a root mean square of 5.74.", "The resistivity times λ is 6.44 × 10⁻¹⁶ Ω m² in the ab plane and 37.9 along c, with a harmonic mean of 8.90.", "The remaining notes are on the crystal's structure and ground state.", "The crystal lies 25 meV per atom above another structure of this formula, one from our own calculations in space group R-3m."]}, "run_times": {"this_property": ["r²SCAN single point with band energies, 2 runs (8 atoms, 600 k-points): 10 s (bands at 100 k-points) and 16 s (bands at 288 k-points) on 4 vCPUs (AMD EPYC).", "r²SCAN single point with band energies (8 atoms, 600 k-points, bands at 320 k-points): 8 s on 16 vCPUs (AMD EPYC).", "BoltzTraP2, band interpolation and Boltzmann transport, 2 runs (8 atoms, 4 bands): 5 s (288 irreducible k-points) and 6 s (100 irreducible k-points) on 4 vCPUs (AMD EPYC).", "Together these used 4.6 vCPU-minutes."]}}